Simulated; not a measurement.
{"formula": "V2Co2GaSb", "space_group": "I-42d", "property": "band gap under pressure", "method": {"name": "r²SCAN, from cells of slightly less and more volume with the shape and atoms relaxed, at 0 K", "program": "dft", "known_error": "In our tests of r²SCAN on nine mostly stiff crystals without moments, the gap's dE/d ln V was on average 1.0 eV from the measured one and its dE/dP 7 meV per GPa, though a soft crystal's error per GPa can be many times that."}, "notes": ["The slopes leave out spin–orbit coupling, which can change them.", "The remaining notes are on the crystal's structure and ground state.", "r²SCAN puts the magnetic metals Cr, Fe and Co too low in energy beside many of their compounds, so one that has been made can seem unstable, most of all where that element is among its competing phases.", "In an intermetallic compound, boride, carbide or silicide of a transition metal, the gap in r²SCAN can be too wide as well as too narrow."], "caution": "Some of these results are doubtful; see the notes after them.", "values": {"gap_slope_with_pressure_meV_per_GPa": 1.9, "gap_slope_with_log_volume_eV": -0.33, "least_direct_gap_slope_with_log_volume_eV": -0.33, "hydrostatic_bulk_modulus_GPa": 172}, "structure": {"cell": {"a": 5.632, "c": 11.236}, "sites": [["V", "8c", 0, 0, 0.2418], ["Co", "8d", 0.2421, 0.25, 0.125], ["Ga", "4a", 0, 0, 0], ["Sb", "4b", 0, 0, 0.5]], "relaxed_in": "r²SCAN", "starting_structure": "a calculated one from the Open Quantum Materials Database"}, "ground_state": {"method": "r²SCAN", "program": "dft", "energy_above_hull_meV_per_atom": 82, "band_gap_eV": 0.75, "band_gap_with_spin_orbit_eV": 0.72, "magnetic_order": "none"}, "notes_on_the_results": {"notes": ["With 2% less and more volume (steps of 0.02 in ln V), and the shape and atoms relaxed, the pressure changes by +3.60 and −3.28 GPa, which is a bulk modulus of 172 GPa. Each 1% of volume changes a by 0.33% and c by 0.34%.", "The r²SCAN gap changes by +7 meV when squeezed and by −6 meV when stretched, so dE/d ln V is −0.33 eV and dE/dP is 1.9 meV per GPa.", "The gap stays direct, so the least direct gap has nearly the same slope.", "A slope of under 1 eV in the volume is within the method's error, so even its sign is unsure."]}, "run_times": {"this_property": ["r²SCAN relaxation in a fixed cell, 5 runs (12 atoms, 200 k-points): from 8 s (2 steps) to 13 s (4 steps) on 16 vCPUs (AMD EPYC), summing to 55 s.", "r²SCAN single point with band energies, 3 runs (12 atoms, 147 k-points): from 23 s to 25 s (both of those: bands at 37 k-points) on 4 vCPUs (AMD EPYC), summing to 72 s.", "Together these used 19 vCPU-minutes."]}}